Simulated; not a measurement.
{"molecule": "SiF3(NH2)", "what": "The cross section and rate for the ionisation of aminotrifluorosilane by electrons, with its polarisability, in the gas", "formula": "H2F3NSi", "ligands": {"NH2": "amido"}, "about": "Each species is calculated as one molecule in vacuum, in its lowest form found. Molecules are chosen to fill series, and some have never been made.", "series": ["The ions of MF3(NH2), in the gas", "The ions of Si(NH2)X3, in the gas", "The ions of SiF3X, in the gas", "The ions of SiFₙ(NH2), in the gas", "The ions of SiF₄₋ₙ(NH2)ₙ, in the gas"], "method": {"structure": "The lowest form found of the neutral, a singlet, from starts that the learned potential OrbMol-v2 proposed. It was relaxed in ωB97X-D3(BJ), in PySCF.", "cross_section": "The binary-encounter-Bethe (BEB) model of Kim and Rudd (Phys. Rev. A 50, 3954), a formula with no fitted constant, on the binding and kinetic energies of Hartree–Fock orbitals from PySCF 2.15.1. Those are in def2-TZVP. The level with the largest share (99%) of the orbital that ωB97X-D3(BJ)'s ion lacks is moved to ωB97M-V's vertical ionisation energy, as is any that lies above that, and the others keep Hartree–Fock's energies, which are often too deep. The rates depend strongly on those levels, so they're rougher than the peak. It's the total over all the ions that a collision gives, but leaves out excitation followed by autoionisation. Orbitals of like energies are listed together. Atoms beyond Ne have that basis uncontracted, and SBKJC core potentials, after Huo and Kim (Chem. Phys. Lett. 319, 576). Ionisation from those cores is left out.", "on_G₀W₀'s_levels": "The same sum, on ωB97X-D3(BJ)'s orbitals in that basis, with their binding energies from PySCF's G₀W₀ (density-fitted, by analytic continuation), and with no level moved. Each estimates a band of the photoelectron spectrum, without spin–orbit coupling, though beyond about 20 eV a real band often breaks up into satellites. Levels that DFT puts deeper than 40 eV only keep DFT's energies, and are marked so. A level's make-up is Löwdin's, in the free atoms' orbitals.", "dipole_and_polarisability": "ωB97M-V without its VV10 term, in PySCF, with all electrons in x2c-TZVPPall and diffuse functions. The polarisability is the electronic part alone, from the dipole in small static fields."}, "checks_against_measurements": ["On 13 measured peak cross sections of main-group molecules (etchants, CO2 and halides of Si, Ga, Ge and Sn), BEB on Hartree–Fock's levels is off by a mean of 1.54 Å² (20.6%), and it misses the limits that were set beforehand (20% in values, 50% in their differences, and 85% of those with the right sign). Its mean signed error is -9.8%, and its largest is 3.71 Å². Its differences between related molecules are 38% off, and 10 of the 11 that are clearly not zero have the right sign. On those 13, BEB on G₀W₀'s levels is off by 22.7%, and misses the limits too. On 7 more (alcohols, oxides of nitrogen and C2H2), which are too few to judge, the two are off by 12.5% and 20.6%, or 16.1% and 19.5% with a rough value for SiMe4.", "The rates, and the cross sections away from the peak, aren't checked.", "On 240 measured photoelectron bands up to 20 eV, of 50 small closed-shell molecules with no metal (matched in order), G₀W₀ is off by a mean of 0.24 eV (1.6%) and at most 1.0 eV, which passes the limit of 3% that was set beforehand. On 58 measured first bands of closed shells, many with heavy atoms, G₀W₀ is off by a mean of 0.15 eV (1.3%) and at most 0.5 eV, which passes the limit of 3% that was set beforehand. Radicals' aren't checked.", "On 16 measured polarisabilities (of hydrides, halides, three metallocenes and OsO4), ωB97M-V is off by a mean of 0.31 Å³ (3.6%), which passes the limit of 6% that was set beforehand, as do its trends. It had no case like this one, so this counts as unchecked."], "vertical_ionisation_energy_eV": {"ωB97M-V": 11.46, "PBE0-D3(BJ)": 11.34, "r²SCAN-D4": 11.18, "B2GP-PLYP-D3(BJ)": 11.43, "CCSD(T)": 11.51}, "Hartree–Fock_orbitals_[binding_eV,kinetic_eV,electrons]": [[12.5, 43.0, 2, "moved to the ionisation energy"], [17.1, 57.7, 2], [17.6, 88.4, 2], [17.9, 81.7, 4], [18.7, 72.4, 2], [18.7, 81.6, 2], [19.1, 57.0, 2], [19.7, 65.6, 2], [20.2, 74.4, 4], [22.3, 66.3, 2], [32.0, 49.1, 2], [43.8, 102.5, 6], [423.7, 601.7, 2], [715.8, 1013.4, 6]], "BEB_cross_section_Å²": {"12 eV": 0.0417, "15 eV": 0.287, "20 eV": 0.89, "30 eV": 3.1, "50 eV": 5.57, "70 eV": 6.6, "100 eV": 7.05, "200 eV": 6.37, "500 eV": 4.15, "1000 eV": 2.63}, "its_peak": {"eV": 108, "Å²": 7.06}, "BEB_rate_coefficient_for_Maxwellian_electrons_m³_per_s": {"kT = 2 eV": {"value": 4.1e-17, "with_the_methods'_highest_and_lowest_ionisation_energies": [4e-17, 4.9e-17]}, "kT = 3 eV": {"value": 4.4e-16, "with_the_methods'_highest_and_lowest_ionisation_energies": [4.4e-16, 4.9e-16]}, "kT = 5 eV": {"value": 4e-15, "with_the_methods'_highest_and_lowest_ionisation_energies": [4e-15, 4.2e-15]}, "kT = 10 eV": {"value": 3e-14, "with_the_methods'_highest_and_lowest_ionisation_energies": [3e-14, 3.1e-14]}}, "on_G₀W₀'s_levels": {"G₀W₀_levels_[binding_eV,kinetic_eV,electrons,make-up]": [[11.6, 45.6, 2, "90% N 2p"], [15.5, 90.4, 2, "100% F 2p"], [15.8, 72.0, 2, "63% F 2p, 29% N 2p"], [16.0, 83.6, 4, "92% F 2p"], [16.8, 81.7, 4, "98% F 2p"], [17.9, 64.0, 4, "62% F 2p, 22% N 2p"], [18.2, 73.6, 2, "82% F 2p"], [18.6, 50.1, 2, "42% N 2p, 33% F 2p"], [20.4, 63.1, 2, "62% F 2p"], [28.2, 50.1, 2, "62% N 2s, 25% H 1s"], [37.7, 105.6, 4, "88% F 2s"], [38.5, 96.7, 2, "81% F 2s"], [392.4, 601.3, 2, "100% N 1s", "DFT's"], [674.0, 1012.8, 6, "100% F 1s", "DFT's"]], "BEB_cross_section_Å²": {"12 eV": 0.0296, "15 eV": 0.26, "20 eV": 1.3, "30 eV": 3.84, "50 eV": 6.57, "70 eV": 7.65, "100 eV": 8.07, "200 eV": 7.2, "500 eV": 4.65, "1000 eV": 2.93}, "its_peak": {"eV": 104, "Å²": 8.07}, "BEB_rate_coefficient_for_Maxwellian_electrons_m³_per_s": {"kT = 2 eV": 4.4e-17, "kT = 3 eV": 5.3e-16, "kT = 5 eV": 5e-15, "kT = 10 eV": 3.7e-14}, "agreement": "Its first level, at 11.59 eV, is 1% above ωB97M-V's vertical ionisation energy. Its peak is 14% above that on Hartree–Fock's levels, and its rate at kT = 3 eV is 19% above theirs."}, "in_ωB97M-V": {"dipole_moment_D": 2.81, "mean_polarisability_Å³": 4.69}, "atoms_in_ωB97X-D3(BJ)_Å": "Si 0.000 0.000 0.000; F 0.397 -1.455 -0.473; F -0.401 0.889 -1.244; F 1.328 0.640 0.580; N -1.291 -0.086 1.067; H -1.363 -0.807 1.764; H -1.878 0.708 1.261", "run_times": ["ωB97X-D3(BJ) relaxations of a neutral species, with its vibrations, and its single points in four functionals and with spin–orbit coupling, and its ions at that structure, its Hartree–Fock orbitals and its dipole in small fields, in PySCF (7 atoms): 216 s on 4 vCPUs (AMD EPYC).", "ωB97X-D3(BJ) single points of a neutral and its cation, with the neutral's Hartree–Fock orbitals and G0W0 levels, in PySCF (7 atoms): 41 s on 4 vCPUs (AMD EPYC)."]}